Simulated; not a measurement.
{"formula": "Zr2TiAl3", "space_group": "P6_3/mmc", "property": "optical response and colour of a metal", "method": {"name": "r²SCAN", "program": "dft", "known_error": "In our tests on 21 metals, its reflectance near 633 nm missed the measured one by 4 percentage points in the median, but by 19 to 28 in copper, TiN and AuAl₂, and in an earlier test by 38 in VN."}, "notes": ["The spectrum is that of independent particles, without local fields or spin–orbit coupling. The free electrons' damping isn't calculated, but taken as 0.1 eV. The transitions between bands are smeared by 0.1 eV, and their lifetimes, which would smooth peaks and dips, are left out.", "A reflectance is a flat surface's at normal incidence, and the colour is that of its mirror reflection in daylight. They and ε are means over polarisations. The film is free-standing and has that mean ε, and the sunlight is AM1.5G. The sphere is far smaller than the wavelength, and a value for a range is a mean over photon energy. The dip is the lowest clear local minimum from 390 to 750 nm, and its place is only rough.", "These are the figures of the magnetic order that is given, and can change much with that order. The plasma energy and colour can be far off if the moments are false.", "The lowest plasmon is taken as the first energy at which ε₁ rises through zero with an ε₂ under 2, or under 5 if that zero is sharp. The strongest peak of energy loss can lie far higher. Over 8 eV ε₁ often grazes zero, so the plasmon can be many eV wide, and another zero could have counted. Its energy hasn't been tested against measurement.", "The remaining notes are on the crystal's structure and ground state.", "r²SCAN can give a metal moments that are too large, or that the real one lacks, and can choose the wrong order."], "values": {"unscreened_plasma_energy_of_free_electrons_eV": 2.29, "least_unscreened_plasma_energy_over_polarisations_eV": 1.99, "polarisation_of_plasmon_and_onset": "across c", "lowest_plasmon_eV": 16.35, "interband_onset_eV": null, "reflectance_percent": {"450 nm": 54, "550 nm": 51, "633 nm": 52, "650 nm": 54}, "permittivity_at_633_nm": {"ε1": 0.76, "ε2": 19}, "dip_in_reflectance": {"wavelength_nm": 580, "reflectance_percent": 50}, "interband_ε2": {"0.5 eV": 57, "0.75 eV": 36, "1 eV": 40, "1.25 eV": 38, "1.5 eV": 30, "2 eV": 18, "3 eV": 14, "5 eV": 8.6}, "colour_CIELAB": {"L*": 77, "a*": 0, "b*": -2, "C*": 2}, "sunlight_absorbed_by_an_opaque_piece_percent": 43, "daylight_through_a_10_nm_film_percent": 23, "width_of_hyperbolic_range_eV": 0.0, "absorption_of_a_small_sphere_in_water_um2_per_um3": {"400 to 700 nm": 14, "700 to 1350 nm": 4.4}, "mean_interband_ε2_from_800_to_2500_nm": 39}, "structure": {"cell": {"a": 5.413, "c": 8.715}, "sites": [["Zr", "4f", "1/3", "2/3", 0.0534], ["Ti", "2a", 0, 0, 0], ["Al", "6h", 0.8287, 0.6574, 0.25]], "relaxed_in": "r²SCAN", "starting_structure": "a calculated one from the Alexandria database"}, "ground_state": {"method": "r²SCAN", "program": "dft", "energy_above_hull_meV_per_atom": 33, "magnetic_order": "ferromagnetic"}, "notes_on_the_results": {"notes": ["The free electrons' plasma energy is 2.29 eV (2.4 across c and 2.0 along c). The plasmon is given for light polarised across c, where the crystal conducts best. That polarisation's ε₁ first rises through zero at 0.59 eV, but with an ε₂ of 46 that is too damped to count as a plasmon. The lowest zero that is sharp, or has little loss, is the plasmon at 16.35 eV.", "Up to 8 eV, the mean ε₂ of the transitions between bands has a local peak of 12 at 5.6 eV. For light polarised across c, the ε₂ of the transitions between bands is already over 1 at 0.3 eV, the lowest energy that is looked at, so no onset is given. A clear window, in which it stays under 1 just above the plasmon, is looked for only where the plasmon lies under 5 eV.", "At 633 nm, by axis, ε is −1.3 + 18i across c and 5.0 + 21i along c. Depending on the polarisation, it reflects 53% across c and 51% along c, a contrast of 2 points.", "Between 0.5 and 5 eV, a small sphere of it in water absorbs with its most prominent peak at 4.20 eV, where its cross-section for each volume is 53 μm² per μm³ and ε is −0.77 + 7.0i for the polarisation that absorbs most. The sphere's plasmon needs ε₁ near −3.5 and a small ε₂.", "From 1.33 eV to 2.01 eV, ε₁ is negative for one polarisation and positive for another, and that is the widest of several such stretches. But to count as hyperbolic it has to be larger in size than ε₂ in both, and no such range is 0.05 eV wide. Within that stretch it comes nearest at 1.64 eV, where ε is −5.1 + 26i across c and 6.9 + 21i along c."]}, "run_times": {"this_property": ["r²SCAN single point with independent-particle optics (12 atoms, 600 k-points, 95 empty bands, k·p interpolation between the k-points, spin-polarised): 9.6 min on 16 vCPUs (AMD EPYC)."]}}